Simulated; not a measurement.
{"formula": "PdPt2In4", "space_group": "R-3m", "property": "electric field gradients and quadrupole couplings", "method": {"name": "r²SCAN", "program": "our DFT code", "known_error": "These runs use's own PAW data, which differ from the ground state's."}, "notes": ["The gradients are for atoms at rest. Vzz is the tensor's principal value of largest size. A coupling is the size of eQVzz/h, for the isotope's tabulated quadrupole moment Q (Stone, IAEA, INDC(NDS)-0833, 2021). A site's number counts its element's sites in the structure's order.", "Spin–orbit coupling is left out, which can move the gradients at and beside Pt and In. In our tests it moved some heavy elements' by next to nothing, and Bi's in Bi₂Se₃ by over half.", "At Pd, In1 and In2, a coarser mesh of k-points may change the gradient by up to a quarter, or by 0.04 × 10²¹ V/m² where it is small.", "We haven't compared a gradient at Pt with measurement, so the known error doesn't cover it."], "structure": {"cell": {"a": 4.22, "c": 28.801}, "sites": [["Pd", "3a", 0, 0, 0], ["Pt", "6c", 0, 0, 0.0963], ["In", "6c", 0, 0, 0.1974], ["In", "6c", 0, 0, 0.3817]], "relaxed_in": "r²SCAN", "starting_structure": "a calculated one from the Alexandria database"}, "values": {"sites": {"Pd": {"Vzz_1e21_V_per_m2": -12.7, "asymmetry": 0.0, "isotope": "105Pd", "quadrupole_coupling_size_MHz": 203, "highest_NQR_line_MHz": 61.0}, "Pt": {"Vzz_1e21_V_per_m2": -22.5, "asymmetry": 0.0, "Vzz_axis": "along c (along its bonds to In and Pd)"}, "In1": {"Vzz_1e21_V_per_m2": -1.58, "asymmetry": 0.0, "isotope": "115In", "quadrupole_coupling_size_MHz": 29.5, "highest_NQR_line_MHz": 4.92}, "In2": {"Vzz_1e21_V_per_m2": 6.55, "asymmetry": 0.0, "isotope": "115In", "quadrupole_coupling_size_MHz": 122, "highest_NQR_line_MHz": 20.4}}}, "ground_state": {"method": "r²SCAN", "program": "our DFT code", "energy_above_hull_meV_per_atom": 78, "magnetic_order": "none"}, "notes_on_the_results": {"notes": ["By Löwdin's projections in our DFT code, Pt's d orbitals hold 9.12 electrons, and dxy + dx²−y² − (dxz + dyz)/2 − dz² is +0.02, with z along the axis of Vzz. These counts move charge from anions to cations, so they compare only between sites with like neighbours, and to about 0.03 electron. A positive imbalance makes Vzz more positive, but uneven p orbitals, which aren't counted, often outweigh it.", "The gradient at Pd and Pt is what is left of large parts that cancel. In our repeats of gradients over 0.3 × 10²¹ V/m² that passed our other checks, our DFT code's and VASP's sizes differed by over a quarter at 3 of 36 sites of Pd."]}, "run_times": {"this_property": ["Our DFT code, r²SCAN single point with electric field gradients (7 atoms, 3,267 k-points): 47 s on 4 vCPUs (Intel Xeon).", "Our DFT code, r²SCAN single point with electric field gradients on a coarser k-mesh as a check (7 atoms, 1,350 k-points): 38 s on 4 vCPUs (Intel Xeon).", "Our DFT code, r²SCAN single point (7 atoms, 722 k-points): 20 s on 4 vCPUs (AMD EPYC).", "Together these used 7.0 vCPU-minutes."]}}